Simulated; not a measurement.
{"molecule": "Si(nPr)F3", "what": "The cross section and rate for the ionisation of trifluoro(propyl)silane by electrons, with its polarisability, in the gas", "formula": "C3H7F3Si", "ligands": {"nPr": "propyl"}, "about": "Each species is calculated as one molecule in vacuum, in its lowest form found. Molecules are chosen to fill series, and some have never been made.", "series": ["The ions of SiF3X, in the gas", "The ions of Si(nPr)X3, in the gas", "The ions of Si(nPr)Fₙ, in the gas"], "method": {"structure": "The lowest form found of the neutral, a singlet, from starts that the learned potential OrbMol-v2 proposed. It was relaxed in ωB97X-D3(BJ), in PySCF.", "cross_section": "The binary-encounter-Bethe (BEB) model of Kim and Rudd (Phys. Rev. A 50, 3954), a formula with no fitted constant, on the binding and kinetic energies of Hartree–Fock orbitals from PySCF 2.15.1. Those are in def2-TZVP. The level with the largest share (98%) of the orbital that ωB97X-D3(BJ)'s ion lacks is moved to ωB97M-V's vertical ionisation energy, as is any that lies above that, and the others keep Hartree–Fock's energies, which are often too deep. The rates depend strongly on those levels, so they're rougher than the peak. It's the total over all the ions that a collision gives, but leaves out excitation followed by autoionisation. Orbitals of like energies are listed together. Atoms beyond Ne have that basis uncontracted, and SBKJC core potentials, after Huo and Kim (Chem. Phys. Lett. 319, 576). Ionisation from those cores is left out.", "on_G₀W₀'s_levels": "The same sum, on ωB97X-D3(BJ)'s orbitals in that basis, with their binding energies from PySCF's G₀W₀ (density-fitted, by analytic continuation), and with no level moved. Each estimates a band of the photoelectron spectrum, without spin–orbit coupling, though beyond about 20 eV a real band often breaks up into satellites. Levels that DFT puts deeper than 40 eV only keep DFT's energies, and are marked so. A level's make-up is Löwdin's, in the free atoms' orbitals.", "dipole_and_polarisability": "ωB97M-V without its VV10 term, in PySCF, with all electrons in x2c-TZVPPall and diffuse functions. The polarisability is the electronic part alone, from the dipole in small static fields."}, "checks_against_measurements": ["On 13 measured peak cross sections of main-group molecules (etchants, CO2 and halides of Si, Ga, Ge and Sn), BEB on Hartree–Fock's levels is off by a mean of 1.54 Å² (20.6%), and it misses the limits that were set beforehand (20% in values, 50% in their differences, and 85% of those with the right sign). Its mean signed error is -9.8%, and its largest is 3.71 Å². Its differences between related molecules are 38% off, and 10 of the 11 that are clearly not zero have the right sign. On those 13, BEB on G₀W₀'s levels is off by 22.7%, and misses the limits too. On 7 more (alcohols, oxides of nitrogen and C2H2), which are too few to judge, the two are off by 12.5% and 20.6%, or 16.1% and 19.5% with a rough value for SiMe4.", "The rates, and the cross sections away from the peak, aren't checked.", "On 240 measured photoelectron bands up to 20 eV, of 50 small closed-shell molecules with no metal (matched in order), G₀W₀ is off by a mean of 0.24 eV (1.6%) and at most 1.0 eV, which passes the limit of 3% that was set beforehand. On 58 measured first bands of closed shells, many with heavy atoms, G₀W₀ is off by a mean of 0.15 eV (1.3%) and at most 0.5 eV, which passes the limit of 3% that was set beforehand. Radicals' aren't checked.", "On 16 measured polarisabilities (of hydrides, halides, three metallocenes and OsO4), ωB97M-V is off by a mean of 0.31 Å³ (3.6%), which passes the limit of 6% that was set beforehand, as do its trends. It had no case like this one, so this counts as unchecked."], "vertical_ionisation_energy_eV": {"ωB97M-V": 11.72, "PBE0-D3(BJ)": 11.48, "r²SCAN-D4": 11.21, "B2GP-PLYP-D3(BJ)": 11.71, "CCSD(T)": 11.88}, "Hartree–Fock_orbitals_[binding_eV,kinetic_eV,electrons]": [[12.8, 37.6, 2, "moved to the ionisation energy"], [13.4, 28.3, 2], [13.6, 31.4, 2], [15.1, 27.9, 2], [15.4, 33.7, 2], [16.3, 31.2, 2], [17.4, 40.1, 2], [17.6, 86.0, 2], [18.0, 84.8, 2], [18.1, 72.9, 2], [18.7, 80.4, 4], [19.4, 70.3, 2], [20.1, 76.8, 4], [21.9, 60.0, 2], [22.6, 41.5, 2], [25.9, 35.0, 2], [29.3, 34.3, 2], [43.8, 102.5, 6], [305.8, 435.9, 6], [715.8, 1013.4, 6]], "BEB_cross_section_Å²": {"12 eV": 0.0222, "15 eV": 0.48, "20 eV": 2.33, "30 eV": 6.41, "50 eV": 10.5, "70 eV": 11.9, "100 eV": 12.2, "200 eV": 10.4, "500 eV": 6.48, "1000 eV": 4.03}, "its_peak": {"eV": 92, "Å²": 12.2}, "BEB_rate_coefficient_for_Maxwellian_electrons_m³_per_s": {"kT = 2 eV": {"value": 7.5e-17, "with_the_methods'_highest_and_lowest_ionisation_energies": [7.1e-17, 8.8e-17]}, "kT = 3 eV": {"value": 9.3e-16, "with_the_methods'_highest_and_lowest_ionisation_energies": [9.1e-16, 1e-15]}, "kT = 5 eV": {"value": 8.7e-15, "with_the_methods'_highest_and_lowest_ionisation_energies": [8.6e-15, 9.1e-15]}, "kT = 10 eV": {"value": 6.1e-14, "with_the_methods'_highest_and_lowest_ionisation_energies": [6.1e-14, 6.2e-14]}}, "on_G₀W₀'s_levels": {"G₀W₀_levels_[binding_eV,kinetic_eV,electrons,make-up]": [[12.1, 41.3, 2, "68% C 2p"], [12.8, 29.0, 2, "50% H 1s, 48% C 2p"], [12.9, 32.2, 2, "62% C 2p, 34% H 1s"], [14.3, 32.9, 2, "54% C 2p, 35% H 1s"], [14.4, 42.7, 2, "65% C 2p"], [15.3, 42.1, 2, "52% C 2p, 24% F 2p"], [15.4, 90.3, 2, "100% F 2p"], [15.9, 77.2, 4, "82% F 2p"], [16.6, 80.4, 4, "95% F 2p"], [16.7, 32.8, 2, "57% C 2p, 23% H 1s"], [17.3, 61.8, 2, "68% F 2p"], [18.1, 75.5, 4, "86% F 2p"], [19.9, 64.7, 2, "66% F 2p"], [20.4, 36.2, 2, "32% H 1s, 31% C 2s"], [22.9, 35.8, 2, "48% C 2s, 27% H 1s"], [25.6, 35.1, 2, "63% C 2s, 24% H 1s"], [37.6, 105.7, 4, "88% F 2s"], [38.4, 96.9, 2, "82% F 2s"], [279.9, 435.5, 6, "99% C 1s", "DFT's"], [674.0, 1012.8, 6, "100% F 1s", "DFT's"]], "BEB_cross_section_Å²": {"15 eV": 0.604, "20 eV": 3.05, "30 eV": 7.68, "50 eV": 12.1, "70 eV": 13.5, "100 eV": 13.7, "200 eV": 11.6, "500 eV": 7.2, "1000 eV": 4.46}, "its_peak": {"eV": 90, "Å²": 13.8}, "BEB_rate_coefficient_for_Maxwellian_electrons_m³_per_s": {"kT = 2 eV": 9.2e-17, "kT = 3 eV": 1.2e-15, "kT = 5 eV": 1.1e-14, "kT = 10 eV": 7.3e-14}, "agreement": "Its first level, at 12.05 eV, is 3% above ωB97M-V's vertical ionisation energy. Its peak is 13% above that on Hartree–Fock's levels, and its rate at kT = 3 eV is 26% above theirs."}, "in_ωB97M-V": {"dipole_moment_D": 2.62, "mean_polarisability_Å³": 8.98}, "atoms_in_ωB97X-D3(BJ)_Å": "Si 0.000 0.000 0.000; C 3.269 2.533 -0.783; C 1.976 1.748 -0.999; C 1.552 0.947 0.243; H 4.104 1.859 -0.532; H 3.551 3.098 -1.686; H 3.161 3.253 0.045; H 2.099 1.061 -1.853; H 1.166 2.441 -1.283; H 2.344 0.236 0.535; H 1.410 1.619 1.108; F 0.132 -1.045 -1.186; F -1.216 0.952 -0.361; F -0.411 -0.813 1.298", "run_times": ["ωB97X-D3(BJ) relaxations of a neutral species, with its vibrations, and its single points in four functionals and with spin–orbit coupling, and its ions at that structure, its Hartree–Fock orbitals and its dipole in small fields, in PySCF (14 atoms): 575 s on 8 vCPUs (AMD EPYC).", "ωB97X-D3(BJ) single points of a neutral and its cation, with the neutral's Hartree–Fock orbitals and G0W0 levels, in PySCF (14 atoms): 63 s on 4 vCPUs (AMD EPYC)."]}